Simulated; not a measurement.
{"material": "amorphous Sb₄₆As₂₁Se₃₃", "family": "infrared chalcogenide glasses", "design": {"base": "Sb", "second": "As", "second_percent": 21, "third": "Se", "third_percent": 33, "fourth": null, "fourth_percent": 0}, "nominal_atomic_percent": {"As": 21.0, "Sb": 46.0, "Se": 33.0}, "method": "One cell of this glass, which learned potentials quenched from the melt and DFT then relaxed. One cell's values scatter about the glass's. The melts were cooled under a load, which was chosen to bring six trial glasses near their measured densities. So fast a quench leaves more disorder than a real glass has, and the composition may really crystallise or unmix. VASP then calculated the cells in r²SCAN+rVV10 at one k-point, without spin. A cell counts as relaxed if no force is over 0.15 eV/Å. A learned potential proposes how the ions follow a strain or a field, and directions in which it slides are pinned. That can leave one cell's modulus a fifth too high. The moduli are Voigt's averages, an upper bound. Neighbours are counted within 0.4 Å of the sum of their covalent radii but not across four-membered rings, and their means are over the atoms. The mean bond length averages each kind of bond's median. The formation energy is from the elements' crystals and molecules, whose runs had their own cutoff and k-meshes, with no correction. The electrons' responses are plain r²SCAN's. The spectrum is of independent electrons on a finer mesh, with the empty bands raised by HSE06's shift. Tauc's line is fitted where α is 100,000 to 400,000 per cm. The index is at 1550 nm, from that spectrum alone. The index leaves out the defects' absorption, below the Tauc gap or under 0.25 eV in r²SCAN. A nearly gapless cell's index can be a fifth from the others'.", "check_against_measurements": {"summary": "Against measurements on chalcogenide films and glasses, this method's mean error, and its root-mean-square error in a change, were: density 3% low and 4% (32 cases, and 1 with no value); Young's modulus 14% low and 20% (32 cases); index 7% high and 11% (18 cases); dielectric constant κ 4% high and 24% (8 cases, and 2 with no value); Tauc gap 22% low and 29% (27 cases). Over amorphous materials of all sorts, they were 1% high and 2% for 50 bond lengths, and 1% high and 13% for 53 coordination numbers. Between like materials the Tauc gap did no better than predicting no change. There were too few cases to judge dielectric constant κ. No formation energy or thermal conductivity was compared.", "properties": {"density": {"bar": "met", "least_change_taken_as_resolved": "10%"}, "Young's modulus": {"bar": "missed, with an error in a change of 20%, against a bar of 13% and 44% for predicting no change", "least_change_taken_as_resolved": "22%"}, "refractive index": {"bar": "missed, with an error in a change of 11%, against a bar of 3.5% and 22% for predicting no change", "least_change_taken_as_resolved": "13%"}, "mean bond length": {"bar": "missed, with an error in a change of 2.7% among films, against a bar of 2% and 22% for predicting no change", "least_change_taken_as_resolved": "4%"}, "mean coordination number": {"bar": "missed, with an error in a change of 13% (15% among films), against a bar of 10% and 69% for predicting no change", "least_change_taken_as_resolved": "17%"}}, "failed": {"Tauc gap, between like materials": "an error in a change of 29%, against a bar of 9% and 24% for predicting no change"}}, "atoms_in_the_cell": {"As": 21, "Sb": 47, "Se": 34}, "density_g_per_cm3": 5.566, "youngs_modulus_gpa": 26.059, "mean_coordination": 2.804, "mean_bond_length_angstrom": 2.692, "formation_energy_ev_per_atom": -0.03, "refractive_index": 4.555, "tauc_gap_ev": 0.652, "bulk_modulus_gpa": 21.299, "shear_modulus_gpa": 10.053, "hse06_gap_between_levels_at_gamma_ev": 0.726, "failures": ["It gave no response to a field. Its Born charges missed their sum rule by over 0.1 e an atom, as a stalled run's can, and it is left out."], "structure_from_the_learned_potential": {"cubic_cell_side_angstrom": 14.277, "positions_angstrom": {"As": [[7.107, 8.606, 8.513], [13.454, 5.43, 3.24], [2.716, 9.509, 2.995], [2.261, 7.249, 2.266], [1.12, 6.46, 4.35], [9.324, 3.415, 8.88], [7.365, 1.71, 1.914], [9.517, 12.466, 1.917], [6.912, 0.295, 14.208], [4.011, 8.396, 13.902], [2.65, 1.102, 10.096], [11.73, 1.161, 11.644], [11.744, 3.969, 9.19], [10.747, 9.986, 8.936], [0.746, 2.416, 10.883], [12.3, 8.218, 9.544], [3.168, 1.292, 13.761], [5.194, 1.217, 3.016], [9.263, 6.812, 11.242], [4.943, 9.405, 9.348], [10.885, 2.59, 1.402]], "Sb": [[12.34, 6.041, 7.383], [2.711, 2.979, 1.563], [8.931, 11.461, 5.826], [2.744, 10.935, 0.742], [12.312, 13.363, 8.543], [5.921, 9.643, 12.352], [9.552, 14.136, 7.984], [6.182, 9.971, 3.076], [4.339, 11.061, 7.253], [12.479, 3.92, 5.274], [13.354, 1.808, 8.878], [7.797, 6.519, 4.978], [9.042, 4.584, 1.012], [11.739, 7.446, 12.191], [2.785, 11.234, 10.777], [4.462, 5.733, 13.207], [0.888, 5.174, 10.764], [5.698, 0.718, 10.657], [13.845, 0.946, 13.264], [11.437, 1.282, 3.67], [8.758, 0.141, 3.562], [5.59, 2.356, 13.057], [2.288, 12.888, 8.466], [2.106, 0.118, 3.922], [8.648, 0.751, 10.6], [0.18, 10.647, 13.704], [0.329, 7.003, 0.469], [6.512, 6.084, 9.121], [9.97, 1.062, 13.672], [1.674, 8.387, 12.55], [4.533, 13.823, 0.978], [12.034, 12.821, 2.813], [5.959, 13.196, 4.213], [8.678, 9.342, 10.557], [13.224, 3.385, 0.417], [0.383, 10.674, 3.731], [3.081, 7.586, 8.552], [11.566, 7.378, 3.317], [9.888, 8.833, 6.687], [9.181, 8.773, 0.455], [0.31, 10.825, 7.523], [6.303, 0.479, 6.62], [11.746, 12.767, 11.35], [3.415, 2.944, 8.317], [1.8, 4.74, 13.711], [4.629, 5.808, 3.591], [0.55, 2.558, 6.48]], "Se": [[6.212, 12.761, 8.251], [7.02, 7.482, 2.513], [12.127, 13.463, 0.183], [12.37, 8.539, 5.757], [6.155, 9.548, 5.592], [5.205, 4.581, 1.37], [3.551, 5.487, 10.526], [8.843, 3.458, 12.941], [1.034, 12.746, 2.056], [7.864, 7.041, 13.177], [4.761, 6.149, 7.145], [12.229, 4.589, 11.381], [9.121, 12.603, 11.338], [2.483, 4.469, 4.526], [8.78, 5.54, 7.833], [10.858, 9.818, 13.037], [0.146, 14.273, 5.594], [13.152, 9.533, 2.019], [3.841, 1.28, 6.331], [0.531, 5.417, 7.923], [9.954, 5.319, 4.187], [5.969, 2.74, 9.006], [1.07, 12.615, 12.136], [9.896, 2.224, 6.879], [6.475, 4.301, 4.745], [0.187, 2.109, 2.307], [11.022, 6.266, 0.593], [14.271, 9.555, 9.795], [2.163, 9.238, 6.457], [11.281, 12.477, 5.55], [7.276, 10.676, 0.027], [4.893, 12.083, 12.076], [8.915, 10.547, 3.313], [3.489, 12.297, 4.641]]}}, "structure_relaxed_by_dft": {"cubic_cell_side_angstrom": 14.387, "positions_angstrom": {"As": [[7.228, 8.595, 8.509], [13.6, 5.425, 3.237], [2.716, 9.609, 3.062], [2.258, 7.359, 2.277], [1.082, 6.587, 4.353], [9.32, 3.425, 8.884], [7.476, 1.655, 1.892], [9.5, 12.571, 2.005], [6.896, 0.137, 14.386], [4.106, 8.491, 14.173], [2.581, 0.984, 10.143], [11.778, 1.082, 11.712], [11.733, 4.1, 9.173], [10.897, 9.974, 8.944], [0.701, 2.428, 10.994], [12.677, 8.418, 9.614], [3.212, 1.366, 13.932], [5.347, 1.292, 3.146], [9.505, 6.865, 11.23], [5.08, 9.449, 9.375], [10.964, 2.448, 1.311]], "Sb": [[12.501, 6.181, 7.392], [2.752, 3.103, 1.568], [9.036, 11.337, 5.898], [2.711, 11.197, 0.925], [12.397, 13.685, 8.449], [6.009, 9.656, 12.553], [9.59, 14.307, 7.994], [6.251, 9.981, 3.061], [4.456, 10.93, 7.157], [12.572, 4.036, 5.325], [13.366, 1.96, 8.992], [7.862, 6.599, 4.964], [9.228, 4.546, 1.065], [11.953, 7.622, 12.148], [2.934, 11.306, 10.844], [4.567, 5.866, 13.51], [0.834, 5.193, 10.836], [5.627, 0.685, 10.728], [13.783, 0.733, 13.447], [11.588, 1.251, 3.599], [8.88, 0.193, 3.646], [5.68, 2.253, 13.198], [2.559, 12.966, 8.474], [2.091, 0.126, 3.935], [8.593, 0.784, 10.624], [0.299, 10.786, 13.777], [0.358, 7.15, 0.404], [6.52, 6.131, 9.233], [9.848, 1.072, 13.613], [1.846, 8.552, 12.691], [4.479, 14.039, 1.172], [12.054, 12.856, 2.799], [5.997, 13.37, 4.359], [8.824, 9.365, 10.547], [13.286, 3.277, 0.353], [0.322, 10.591, 3.845], [3.151, 7.601, 8.801], [11.636, 7.302, 3.243], [10.111, 8.737, 6.702], [9.38, 8.751, 0.383], [0.332, 11.11, 7.74], [6.298, 0.515, 6.778], [11.737, 12.843, 11.17], [3.362, 2.921, 8.415], [1.876, 4.841, 13.808], [4.598, 5.995, 3.635], [0.512, 2.635, 6.593]], "Se": [[6.155, 12.822, 8.312], [7.08, 7.554, 2.48], [11.988, 13.467, 0.162], [12.548, 8.586, 5.693], [6.075, 9.283, 5.562], [5.294, 4.676, 1.471], [3.513, 5.645, 10.726], [9.005, 3.54, 13.028], [0.895, 12.808, 2.21], [8.122, 7.019, 13.199], [4.716, 6.116, 7.306], [12.296, 4.646, 11.365], [9.102, 12.646, 10.989], [2.521, 4.63, 4.597], [8.668, 5.501, 7.841], [10.964, 9.902, 13.046], [0.166, 0.069, 5.699], [13.287, 9.491, 2.011], [3.906, 1.472, 6.307], [0.536, 5.445, 8.031], [10.0, 5.277, 4.24], [5.907, 2.804, 9.196], [1.23, 12.733, 12.196], [9.852, 2.283, 6.845], [6.398, 4.46, 4.86], [0.275, 2.116, 2.221], [11.205, 6.207, 0.617], [14.22, 10.205, 10.188], [1.988, 9.422, 6.634], [11.31, 12.457, 5.615], [7.475, 10.681, 0.059], [4.992, 12.089, 12.278], [8.961, 10.567, 3.347], [3.524, 12.453, 4.683]]}}, "run_times": ["melt and quench on a learned NEP in LAMMPS, and an anneal on PET-MAD-S 1.6, 6 runs (98 to 102 atoms): 1,358 to 1,856 s each on 4 vCPUs (AMD EPYC).", "r²SCAN+rVV10 relaxation in VASP, 6 runs (98 to 102 atoms): 456 to 1,212 s each on 16 vCPUs (AMD EPYC).", "r²SCAN response to a field in VASP, 2 runs (98 to 102 atoms): 1,421 to 4,073 s each on 16 vCPUs (Intel Xeon).", "r²SCAN+rVV10 force constants in VASP (98 atoms): 621 s on 16 vCPUs (AMD EPYC).", "r²SCAN+rVV10 elastic constants in VASP, 6 runs (98 to 102 atoms): 713 to 1,112 s each on 16 vCPUs (AMD EPYC, Intel Xeon).", "HSE06 levels in VASP, 4 runs (98 to 102 atoms): 173 to 434 s each on 16 vCPUs (AMD EPYC, Intel Xeon).", "r²SCAN optical spectrum in VASP, 4 runs (98 to 102 atoms): 353 to 496 s each on 16 vCPUs (AMD EPYC, Intel Xeon).", "r²SCAN response to a field in VASP, with no result, 2 runs: 5,598 to 15,073 s each on 16 vCPUs (AMD EPYC)."]}